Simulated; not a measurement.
{"formula": "Rb6CaO4", "space_group": "P6_3mc", "property": "refractive index and optical absorption", "method": {"name": "r²SCAN by independent particles, moved to HSE06's gap, without excitons, local fields, phonons or spin–orbit coupling", "program": "dft", "known_error": "In our tests on 54 crystals with direct gaps over 1.2 eV, it missed the refractive index measured below the gap by 3% on average, while Abbe numbers were about a quarter too high, and absorption near the edge was often only half the measured."}, "notes": ["The onsets share the error of HSE06's gap. In our tests on 150 semiconductors to which it gave 1 to 4 eV, HSE06 missed the measured gap by 0.3 eV on average, and was up to about 1 eV too narrow in ionic ones.", "The remaining notes are on the crystal's structure and ground state.", "The gap in r²SCAN is typically 20 to 30% too narrow, by our tests."], "values": {"refractive_index_at_long_wavelengths": 1.76, "electronic_permittivity": 3.09, "refractive_index_at_589_nm": 1.81, "refractive_index_at_589_nm_by_polarisation": {"across c": 1.8, "along c": 1.83}, "birefringence_at_long_wavelengths": 0.02, "birefringence_at_589_nm": 0.026, "abbe_number": 18, "onset_of_direct_absorption_at_1_per_μm_eV": 3.31, "onset_above_band_gap_eV": 0.48, "onset_of_direct_absorption_at_10_per_μm_eV": 3.73, "direct_absorption_at_589_nm_per_μm": 0, "efficiency_of_an_ideal_solar_cell_0.5_μm_thick_by_direct_absorption_percent": 2.0}, "structure": {"cell": {"a": 9.153, "c": 6.943}, "sites": [["Rb", "6c", 0.1402, 0.8598, 0], ["Rb", "6c", 0.4631, 0.5369, 0.321], ["Ca", "2b", "1/3", "2/3", 0.7217], ["O", "2b", "1/3", "2/3", 0.0431], ["O", "6c", 0.197, 0.803, 0.6154]], "relaxed_in": "r²SCAN", "starting_structure": "a guess, made by putting other elements into another crystal's structure, and relaxing or resizing it with learned potentials"}, "ground_state": {"method": "r²SCAN", "program": "dft", "energy_above_hull_meV_per_atom": 0, "magnetic_order": "none"}, "notes_on_the_results": {"notes": ["Every transition is moved up by 0.81 eV, which makes the least direct gap 2.84 eV, as in HSE06. That is also its band gap.", "The transition across r²SCAN's least direct gap, at Γ, is forbidden or nearly so: its Kane energy 2|p|²/m is under 0.01 eV. The first transition at that point whose mean Kane energy is 1 eV or more lies 0.51 eV higher.", "Direct absorption that is under 1 per μm, but can still matter in a thick piece, begins at the least direct gap of 2.84 eV.", "Some polarisation reaches 1 per μm at 3.24 eV, and at 3.37 eV all of them do, a spread of 0.13 eV. By axis, it is first reached at 3.37 eV across c and 3.24 eV along c.", "Up to 10 eV, the mean ε₂, smoothed by 0.1 eV, has peaks of 1.1 at 3.9 eV, 3.3 at 6.4 eV and 3.2 at 8.1 eV.", "Sunlight (AM1.5G) offers 2.8 mA/cm² above the band gap of 2.84 eV, of which a film 500 nm thick on a mirror, with no reflection at its front, absorbs 0.9. With only the radiative loss of a perfect absorber with that gap, a film's efficiency would be 2.0%."]}, "run_times": {"this_property": ["HSE06 single point with band energies (22 atoms, 36 k-points, bands at 2 k-points): 92 s on 16 vCPUs (Intel Xeon).", "r²SCAN single point with independent-particle optics (22 atoms, 36 k-points, 192 bands, k·p interpolation between the k-points): 3.4 min on 4 vCPUs (Intel Xeon).", "r²SCAN single point with independent-particle optics (22 atoms, 36 k-points, 1 k-point for the optics, 47 empty bands): 82 s on 4 vCPUs (Intel Xeon).", "Together these used 44 vCPU-minutes."]}}